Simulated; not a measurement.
{"material": "amorphous Hf₀.₈Zr₀.₂O₂ on Si", "family": "amorphous oxides melted in DFT on cubic channels", "design": {"channel": "Si", "host": "Hf", "guest": "Zr", "share": 0.2, "nitrogen": 0}, "what": "one periodic stack of amorphous Hf₀.₈Zr₀.₂O₂ and Si(001), with two interfaces", "formula": "Hf28Zr7O86Si88", "method": "A stack is periodic, with two abrupt interfaces on Si(001), and has no native oxide, interlayer, hydrogen or fixed charge. The insulator has just enough extra anions to take the electrons of the faces' cut bonds. The insulator was first melted and quenched between the faces by the learned potential PET-MAD. It was melted again by Langevin dynamics in r²SCAN (420 eV, Γ point, steps of 3 fs, every mass set to 25 u), for 3.6 ps at 4500 K, and cooled over 8.1 ps. The channel was held as the potential had left it, and its outer three planes were freed below 1100 K. Then r²SCAN relaxed it for up to about eight steps at one k-point, with the channel's inner planes held, and lined up the two sides by the potentials at their atoms. The insulator's edges are medians over 6 cells of the glass alone, which PET-MAD quenched and r²SCAN relaxed. They are from PBE0 with 1/ε∞ of exact exchange, in one snapshot of PET-MAD's zero-point and 300 K vibrations. The channel's edges are HSE06's at r²SCAN's lattice, with the valence edge raised as spin–orbit coupling raises r²SCAN's. The code is our DFT code, but for the channel's lattice and spin–orbit shift and the glass's ε∞, which are VASP's.", "check_against_measurements": {"summary": "This method failed its check, on eight pairs whose measured values were already known, all by internal photoemission in one group. The insulator's conduction edge over the channel's valence edge was 0.46 eV off about its mean miss (root mean square), where 0.35 was asked. The same stacks gave about 0.6 without the DFT melt, and one value for every pair would give 0.22. The edge lay 0.4 eV too low on silicon, on average, with ZrO₂'s 0.9 eV too low, and 0.4 eV too high on Ge and GaAs. Barriers for holes weren't scored. The channel's gap, which the barrier for electrons subtracts, is unchecked, as are the density, the permittivity and the bonds.", "properties": {}}, "caveats": ["The channel's faces keep much of the shape that the potential gave them. In trials, about three quarters of silicon's bonds to the insulator outlasted the DFT melt, and a third of Ge's and GaAs's. A silica-rich glass may melt only in part, as half or more of a silica layer's bonds outlasted it too.", "A stack has a gap if r²SCAN gives it over 0.3 eV at its one k-point. The others are averaged in, and the mean is unsound if they are the majority.", "By our own rule, a cell is partly crystallised if its cations' strongest Bragg peak is over half a perfect crystal's. Glassy ones have 0.15 to 0.4 of it, and some lie between.", "The hybrid's gaps of these glasses can miss those of real films by about 2 eV either way. Silica's is 9.9 eV against a measured 8.9 (Afanas'ev and Stesmans, 2000)."], "against_photoemission": "This very pair wasn't compared. In the check's HfO₂ on Si, the insulator's conduction edge over the channel's valence edge is 0.22 eV below the median of 3 series of measurements (whose values span 0.1 eV), and the barrier for holes is 0.84 eV above the median of 6 series of measurements (whose values span 0.6 eV). In the check's Hf₀.₉Si₀.₁O₂ on Si, without the DFT melt, the insulator's conduction edge over the channel's valence edge is 0.25 eV below one group's measured value, and the barrier for holes is 0.63 eV above one group's measured value. This design may miss by another amount.", "this_stack": {"electron_barrier_ev": 1.573, "hole_barrier_ev": 3.376, "r2scan_gap_at_one_k_point_ev": 1.274}, "mean_of_all_stacks": {"electron_barrier_ev": 1.393, "hole_barrier_ev": 3.556, "percent_with_a_gap": 100.0}, "partly_crystallised": false, "strongest_bragg_peak_of_the_cations": 0.307, "mean_atom_of_the_channel_faces": {"bonds_to_insulator_anions": 2.0, "bonds_to_insulator_cations": 0.0, "bonds_along_the_face": 0.0, "share_with_under_four_bonds": 0.0}, "largest_force_left_ev_angstrom": 0.07, "without_the_dft_melt": {"electron_barrier_ev": 1.001, "hole_barrier_ev": 3.947}, "share_of_face_bonds_that_outlasted_the_dft_melt": 0.76, "share_of_insulator_bonds_that_outlasted_it": 0.16, "oxygen_oxygen_bonds": 0, "structure_from_learned_potential": {"lattice_angstrom": [[10.88, 0.0, 0.0], [0.0, 10.88, 0.0], [0.0, 0.0, 29.683]], "sites_fractional": [["Si", 0.9654, 0.9696, 0.4631], ["Si", 0.2654, 0.2715, 0.4582], ["Si", 0.9701, 0.4859, 0.4601], ["Si", 0.2772, 0.7687, 0.4551], ["Si", 0.4814, 0.9798, 0.4571], ["Si", 0.7681, 0.2732, 0.4615], ["Si", 0.48, 0.4715, 0.4604], ["Si", 0.7564, 0.7644, 0.4555], ["Si", 0.1195, 0.3788, 0.415], ["Si", 0.3726, 0.1263, 0.4132], ["Si", 0.1223, 0.8767, 0.4158], ["Si", 0.3813, 0.621, 0.4128], ["Si", 0.6233, 0.37, 0.4137], ["Si", 0.873, 0.1238, 0.4167], ["Si", 0.6237, 0.8789, 0.4104], ["Si", 0.8692, 0.624, 0.4118], ["Si", 0.9995, 0.2478, 0.3688], ["Si", 0.2457, 0.0012, 0.3678], ["Si", 0.0008, 0.7493, 0.3678], ["Si", 0.2483, 0.4999, 0.3678], ["Si", 0.4998, 0.2469, 0.3668], ["Si", 0.751, 0.0043, 0.367], ["Si", 0.5015, 0.7484, 0.3663], ["Si", 0.7453, 0.498, 0.3668], ["Si", 0.125, 0.125, 0.3207], ["Si", 0.375, 0.375, 0.3207], ["Si", 0.125, 0.625, 0.3207], ["Si", 0.375, 0.875, 0.3207], ["Si", 0.625, 0.125, 0.3207], ["Si", 0.875, 0.375, 0.3207], ["Si", 0.625, 0.625, 0.3207], ["Si", 0.875, 0.875, 0.3207], ["Si", 0.0, 0.0, 0.2749], ["Si", 0.25, 0.25, 0.2749], ["Si", 0.0, 0.5, 0.2749], ["Si", 0.25, 0.75, 0.2749], ["Si", 0.5, 0.0, 0.2749], ["Si", 0.75, 0.25, 0.2749], ["Si", 0.5, 0.5, 0.2749], ["Si", 0.75, 0.75, 0.2749], ["Si", 0.125, 0.375, 0.2291], ["Si", 0.375, 0.125, 0.2291], ["Si", 0.125, 0.875, 0.2291], ["Si", 0.375, 0.625, 0.2291], ["Si", 0.625, 0.375, 0.2291], ["Si", 0.875, 0.125, 0.2291], ["Si", 0.625, 0.875, 0.2291], ["Si", 0.875, 0.625, 0.2291], ["Si", 0.0, 0.25, 0.1833], ["Si", 0.25, 0.0, 0.1833], ["Si", 0.0, 0.75, 0.1833], ["Si", 0.25, 0.5, 0.1833], ["Si", 0.5, 0.25, 0.1833], ["Si", 0.75, 0.0, 0.1833], ["Si", 0.5, 0.75, 0.1833], ["Si", 0.75, 0.5, 0.1833], ["Si", 0.125, 0.125, 0.1374], ["Si", 0.375, 0.375, 0.1374], ["Si", 0.125, 0.625, 0.1374], ["Si", 0.375, 0.875, 0.1374], ["Si", 0.625, 0.125, 0.1374], ["Si", 0.875, 0.375, 0.1374], ["Si", 0.625, 0.625, 0.1374], ["Si", 0.875, 0.875, 0.1374], ["Si", 0.0054, 0.9932, 0.089], ["Si", 0.2476, 0.2505, 0.0933], ["Si", 0.9947, 0.4997, 0.091], ["Si", 0.2513, 0.7527, 0.093], ["Si", 0.4963, 0.0048, 0.0902], ["Si", 0.7514, 0.2462, 0.0869], ["Si", 0.5023, 0.4966, 0.0943], ["Si", 0.7555, 0.747, 0.0899], ["Si", 0.1178, 0.3682, 0.0479], ["Si", 0.3647, 0.1324, 0.0448], ["Si", 0.1417, 0.8733, 0.0423], ["Si", 0.3759, 0.6216, 0.0517], ["Si", 0.6129, 0.3771, 0.0438], ["Si", 0.8844, 0.114, 0.0397], ["Si", 0.621, 0.8698, 0.0471], ["Si", 0.8804, 0.6218, 0.0403], ["Si", 0.0401, 0.2181, 0.9965], ["Si", 0.2546, 0.0108, 0.9869], ["Si", 0.0428, 0.7193, 0.9966], ["Si", 0.2388, 0.5076, 0.009], ["Si", 0.4371, 0.3044, 0.0007], ["Si", 0.7257, 0.0058, 0.9997], ["Si", 0.5155, 0.7194, 0.0043], ["Si", 0.7219, 0.5171, 0.9986], ["O", 0.8641, 0.8603, 0.4722], ["O", 0.8106, 0.5461, 0.7716], ["O", 0.7527, 0.4436, 0.9526], ["O", 0.5872, 0.4762, 0.5974], ["O", 0.9926, 0.281, 0.9499], ["O", 0.0771, 0.1733, 0.7144], ["Hf", 0.39, 0.8234, 0.5845], ["O", 0.8645, 0.2933, 0.7429], ["O", 0.1987, 0.8191, 0.8654], ["O", 0.003, 0.7306, 0.785], ["Hf", 0.5177, 0.3692, 0.7616], ["O", 0.2417, 0.6099, 0.7914], ["Hf", 0.949, 0.2983, 0.6839], ["O", 0.7566, 0.0279, 0.578], ["O", 0.1078, 0.2955, 0.6417], ["Hf", 0.548, 0.0896, 0.9327], ["Hf", 0.3825, 0.3219, 0.8886], ["O", 0.5338, 0.0387, 0.5036], ["Hf", 0.171, 0.7879, 0.7994], ["Hf", 0.6709, 0.6432, 0.7356], ["Hf", 0.0506, 0.1261, 0.7784], ["O", 0.9924, 0.0144, 0.5145], ["O", 0.5668, 0.9875, 0.6824], ["O", 0.79, 0.845, 0.6601], ["O", 0.7137, 0.9597, 0.8278], ["O", 0.6101, 0.2196, 0.6191], ["O", 0.2211, 0.4718, 0.5693], ["O", 0.4265, 0.6415, 0.5653], ["O", 0.7625, 0.7868, 0.7596], ["Hf", 0.2173, 0.4088, 0.8009], ["O", 0.9785, 0.8488, 0.6093], ["O", 0.8117, 0.3606, 0.6484], ["O", 0.1252, 0.0819, 0.5915], ["O", 0.0429, 0.0765, 0.8932], ["O", 0.0559, 0.6013, 0.6163], ["O", 0.0341, 0.4589, 0.789], ["Zr", 0.7124, 0.8545, 0.8859], ["Hf", 0.1741, 0.7698, 0.6548], ["Hf", 0.874, 0.8807, 0.7968], ["O", 0.8119, 0.6088, 0.6897], ["O", 0.1521, 0.1238, 0.9796], ["O", 0.9444, 0.2095, 0.8224], ["Hf", 0.2883, 0.1224, 0.5569], ["O", 0.2073, 0.9088, 0.9443], ["Zr", 0.7082, 0.3615, 0.895], ["O", 0.4413, 0.7606, 0.9592], ["O", 0.5845, 0.7905, 0.5915], ["O", 0.8945, 0.8481, 0.866], ["Hf", 0.6214, 0.6314, 0.5541], ["Hf", 0.9381, 0.9364, 0.686], ["O", 0.0753, 0.9529, 0.8027], ["Hf", 0.3588, 0.6195, 0.7379], ["O", 0.1472, 0.6088, 0.9828], ["Hf", 0.1732, 0.1173, 0.6591], ["O", 0.6774, 0.4097, 0.8266], ["O", 0.2164, 0.2037, 0.5036], ["Hf", 0.8885, 0.6838, 0.6339], ["O", 0.5012, 0.0192, 0.5976], ["Hf", 0.1841, 0.4618, 0.6412], ["O", 0.3504, 0.8436, 0.6513], ["O", 0.3633, 0.4242, 0.634], ["Hf", 0.5997, 0.1486, 0.552], ["O", 0.523, 0.5763, 0.781], ["O", 0.222, 0.7042, 0.4999], ["Hf", 0.9629, 0.5917, 0.7376], ["Zr", 0.0309, 0.2579, 0.8854], ["Zr", 0.6568, 0.9308, 0.6233], ["O", 0.684, 0.7079, 0.4982], ["Hf", 0.6361, 0.3811, 0.6524], ["O", 0.7849, 0.6359, 0.5852], ["O", 0.1907, 0.2312, 0.7952], ["O", 0.1233, 0.9418, 0.6769], ["O", 0.1978, 0.3526, 0.8743], ["O", 0.3613, 0.3827, 0.4744], ["O", 0.7131, 0.2308, 0.51], ["O", 0.7186, 0.9505, 0.9458], ["O", 0.9903, 0.7871, 0.9512], ["O", 0.9044, 0.0043, 0.7469], ["O", 0.3898, 0.0104, 0.9563], ["Hf", 0.4232, 0.9099, 0.719], ["O", 0.8705, 0.3788, 0.4731], ["O", 0.5289, 0.9367, 0.8855], ["O", 0.0085, 0.7427, 0.6929], ["O", 0.2768, 0.8008, 0.7426], ["O", 0.9324, 0.0898, 0.6482], ["O", 0.4078, 0.6958, 0.8681], ["O", 0.3402, 0.4285, 0.7449], ["O", 0.0373, 0.4642, 0.6952], ["O", 0.3191, 0.1758, 0.6228], ["O", 0.564, 0.2082, 0.7867], ["O", 0.4017, 0.4042, 0.8271], ["O", 0.5283, 0.4428, 0.8982], ["O", 0.6256, 0.6293, 0.9857], ["Hf", 0.8574, 0.3811, 0.8019], ["Hf", 0.4721, 0.1394, 0.6578], ["O", 0.4298, 0.1549, 0.8696], ["O", 0.3127, 0.9507, 0.5473], ["O", 0.5063, 0.7321, 0.7166], ["O", 0.6082, 0.4755, 0.7123], ["O", 0.5365, 0.4967, 0.5109], ["Hf", 0.135, 0.6199, 0.5483], ["Hf", 0.4132, 0.4419, 0.5697], ["Hf", 0.5485, 0.0638, 0.8236], ["O", 0.4585, 0.9588, 0.7822], ["O", 0.6286, 0.1196, 0.9917], ["O", 0.4648, 0.2542, 0.9486], ["O", 0.3319, 0.0666, 0.6988], ["O", 0.6666, 0.6861, 0.871], ["O", 0.8861, 0.3795, 0.8725], ["Hf", 0.5303, 0.5768, 0.8504], ["O", 0.3874, 0.8651, 0.4685], ["O", 0.3338, 0.4119, 0.9798], ["O", 0.6677, 0.1842, 0.8919], ["O", 0.4411, 0.2551, 0.5518], ["Zr", 0.3663, 0.841, 0.9083], ["Zr", 0.0567, 0.8984, 0.9019], ["Zr", 0.9546, 0.0112, 0.5797], ["O", 0.0116, 0.5493, 0.5074], ["O", 0.2456, 0.6113, 0.6826], ["O", 0.2135, 0.7542, 0.5898], ["O", 0.524, 0.2735, 0.6992]]}, "structure_after_r2scan_melt": {"lattice_angstrom": [[10.88, 0.0, 0.0], [0.0, 10.88, 0.0], [0.0, 0.0, 29.683]], "sites_fractional": [["Si", 0.9713, 0.9783, 0.4517], ["Si", 0.2655, 0.2801, 0.4673], ["Si", 0.9711, 0.4841, 0.4574], ["Si", 0.2679, 0.7727, 0.4606], ["Si", 0.4719, 0.9885, 0.4638], ["Si", 0.7708, 0.2709, 0.4579], ["Si", 0.4779, 0.4818, 0.4607], ["Si", 0.7673, 0.7755, 0.4618], ["Si", 0.1218, 0.3785, 0.4158], ["Si", 0.3602, 0.1279, 0.4173], ["Si", 0.121, 0.8657, 0.412], ["Si", 0.3721, 0.6257, 0.4144], ["Si", 0.6197, 0.3756, 0.4146], ["Si", 0.865, 0.1243, 0.4107], ["Si", 0.6177, 0.8766, 0.4175], ["Si", 0.8652, 0.6268, 0.414], ["Si", 0.0027, 0.2495, 0.3681], ["Si", 0.2466, 0.9987, 0.3682], ["Si", 0.9958, 0.7449, 0.3658], ["Si", 0.246, 0.5019, 0.3685], ["Si", 0.495, 0.2439, 0.3681], ["Si", 0.7415, 0.9954, 0.3675], ["Si", 0.5016, 0.7482, 0.3674], ["Si", 0.7447, 0.4984, 0.3678], ["Si", 0.125, 0.125, 0.3207], ["Si", 0.375, 0.375, 0.3207], ["Si", 0.125, 0.625, 0.3207], ["Si", 0.375, 0.875, 0.3207], ["Si", 0.625, 0.125, 0.3207], ["Si", 0.875, 0.375, 0.3207], ["Si", 0.625, 0.625, 0.3207], ["Si", 0.875, 0.875, 0.3207], ["Si", 0.0, 0.0, 0.2749], ["Si", 0.25, 0.25, 0.2749], ["Si", 0.0, 0.5, 0.2749], ["Si", 0.25, 0.75, 0.2749], ["Si", 0.5, 0.0, 0.2749], ["Si", 0.75, 0.25, 0.2749], ["Si", 0.5, 0.5, 0.2749], ["Si", 0.75, 0.75, 0.2749], ["Si", 0.125, 0.375, 0.2291], ["Si", 0.375, 0.125, 0.2291], ["Si", 0.125, 0.875, 0.2291], ["Si", 0.375, 0.625, 0.2291], ["Si", 0.625, 0.375, 0.2291], ["Si", 0.875, 0.125, 0.2291], ["Si", 0.625, 0.875, 0.2291], ["Si", 0.875, 0.625, 0.2291], ["Si", 0.0, 0.25, 0.1833], ["Si", 0.25, 0.0, 0.1833], ["Si", 0.0, 0.75, 0.1833], ["Si", 0.25, 0.5, 0.1833], ["Si", 0.5, 0.25, 0.1833], ["Si", 0.75, 0.0, 0.1833], ["Si", 0.5, 0.75, 0.1833], ["Si", 0.75, 0.5, 0.1833], ["Si", 0.125, 0.125, 0.1374], ["Si", 0.375, 0.375, 0.1374], ["Si", 0.125, 0.625, 0.1374], ["Si", 0.375, 0.875, 0.1374], ["Si", 0.625, 0.125, 0.1374], ["Si", 0.875, 0.375, 0.1374], ["Si", 0.625, 0.625, 0.1374], ["Si", 0.875, 0.875, 0.1374], ["Si", 0.0032, 0.9939, 0.0874], ["Si", 0.2526, 0.2487, 0.095], ["Si", 0.9965, 0.4975, 0.0913], ["Si", 0.2557, 0.7524, 0.0904], ["Si", 0.5066, 0.9967, 0.0902], ["Si", 0.7536, 0.245, 0.0873], ["Si", 0.5087, 0.4966, 0.0925], ["Si", 0.7576, 0.7471, 0.0894], ["Si", 0.1206, 0.3681, 0.0506], ["Si", 0.379, 0.132, 0.0485], ["Si", 0.1444, 0.8744, 0.0377], ["Si", 0.3896, 0.6293, 0.0486], ["Si", 0.6287, 0.3789, 0.0414], ["Si", 0.8835, 0.1212, 0.0381], ["Si", 0.6352, 0.8716, 0.0441], ["Si", 0.8958, 0.6309, 0.0386], ["Si", 0.0345, 0.2345, 0.9966], ["Si", 0.2498, 0.0354, 0.9975], ["Si", 0.0759, 0.7096, 0.9888], ["Si", 0.259, 0.495, 0.0141], ["Si", 0.462, 0.291, 0.0029], ["Si", 0.7545, 0.9911, 0.9948], ["Si", 0.529, 0.7253, 0.9982], ["Si", 0.7458, 0.527, 0.9953], ["O", 0.0456, 0.0466, 0.491], ["O", 0.1005, 0.6712, 0.7923], ["O", 0.7824, 0.0592, 0.8343], ["O", 0.1509, 0.1832, 0.7194], ["O", 0.0014, 0.311, 0.9511], ["O", 0.3374, 0.259, 0.7711], ["Hf", 0.4533, 0.3653, 0.6338], ["O", 0.7678, 0.776, 0.8522], ["O", 0.9191, 0.9288, 0.7535], ["O", 0.4594, 0.3421, 0.7009], ["Hf", 0.9916, 0.2951, 0.7244], ["O", 0.1252, 0.398, 0.7662], ["Hf", 0.7635, 0.2639, 0.8249], ["O", 0.7642, 0.2212, 0.5973], ["O", 0.9089, 0.2047, 0.7803], ["Hf", 0.5011, 0.0494, 0.9289], ["Hf", 0.21, 0.321, 0.8241], ["O", 0.5187, 0.0405, 0.5114], ["Hf", 0.5739, 0.0376, 0.8193], ["Hf", 0.0751, 0.8275, 0.7212], ["Hf", 0.2621, 0.0794, 0.7608], ["O", 0.2104, 0.9889, 0.5705], ["O", 0.1223, 0.9343, 0.6718], ["O", 0.8735, 0.881, 0.4818], ["O", 0.0639, 0.3978, 0.8517], ["O", 0.5097, 0.2386, 0.5905], ["O", 0.2939, 0.2438, 0.642], ["O", 0.5379, 0.5475, 0.5051], ["O", 0.8877, 0.7424, 0.6968], ["Hf", 0.0818, 0.7452, 0.8691], ["O", 0.6325, 0.4642, 0.7504], ["O", 0.2961, 0.5427, 0.7251], ["O", 0.9659, 0.7459, 0.5776], ["O", 0.1355, 0.9454, 0.7722], ["O", 0.0166, 0.5138, 0.6054], ["O", 0.4419, 0.5017, 0.9172], ["Zr", 0.9862, 0.0372, 0.8046], ["Hf", 0.2826, 0.6539, 0.6671], ["Hf", 0.7638, 0.5603, 0.7221], ["O", 0.7305, 0.7483, 0.6068], ["O", 0.1402, 0.1307, 0.9832], ["O", 0.2666, 0.7025, 0.8568], ["Hf", 0.6246, 0.1423, 0.5553], ["O", 0.4606, 0.7274, 0.7772], ["Zr", 0.9144, 0.4023, 0.9016], ["O", 0.4719, 0.7752, 0.9504], ["O", 0.2152, 0.4562, 0.5623], ["O", 0.5984, 0.9424, 0.883], ["Hf", 0.6184, 0.6059, 0.56], ["Hf", 0.2505, 0.0483, 0.6429], ["O", 0.0949, 0.6763, 0.6731], ["Hf", 0.5061, 0.3592, 0.7761], ["O", 0.1719, 0.5892, 0.9818], ["Hf", 0.2651, 0.3619, 0.7107], ["O", 0.2481, 0.718, 0.5998], ["O", 0.2095, 0.2247, 0.5142], ["Hf", 0.3316, 0.8426, 0.5611], ["O", 0.5418, 0.5065, 0.6076], ["Hf", 0.0918, 0.1179, 0.5476], ["O", 0.2641, 0.7703, 0.7284], ["O", 0.342, 0.0098, 0.7022], ["Hf", 0.5649, 0.8589, 0.6247], ["O", 0.611, 0.1938, 0.7839], ["O", 0.2253, 0.7331, 0.5124], ["Hf", 0.2953, 0.6409, 0.7839], ["Zr", 0.7949, 0.9233, 0.8844], ["Zr", 0.1233, 0.6049, 0.5544], ["O", 0.7315, 0.7361, 0.5145], ["Hf", 0.931, 0.6587, 0.6375], ["O", 0.0287, 0.554, 0.5008], ["O", 0.406, 0.9552, 0.6124], ["O", 0.3002, 0.4737, 0.6452], ["O", 0.9092, 0.4546, 0.7411], ["O", 0.3742, 0.3799, 0.4776], ["O", 0.9926, 0.2882, 0.5745], ["O", 0.8198, 0.9191, 0.9523], ["O", 0.5543, 0.6579, 0.8534], ["O", 0.6475, 0.8986, 0.7777], ["O", 0.3374, 0.003, 0.9538], ["Hf", 0.7682, 0.8782, 0.7177], ["O", 0.8784, 0.3707, 0.4722], ["O", 0.8125, 0.2528, 0.8882], ["O", 0.7689, 0.4957, 0.5616], ["O", 0.5864, 0.3673, 0.8381], ["O", 0.6602, 0.7168, 0.7254], ["O", 0.3067, 0.3, 0.8781], ["O", 0.4185, 0.9936, 0.7863], ["O", 0.1475, 0.1453, 0.8149], ["O", 0.1031, 0.3852, 0.6773], ["O", 0.9875, 0.9119, 0.8564], ["O", 0.5012, 0.1471, 0.8707], ["O", 0.9768, 0.6049, 0.8688], ["O", 0.6362, 0.627, 0.9847], ["Hf", 0.9807, 0.5202, 0.803], ["Hf", 0.8496, 0.3889, 0.6025], ["O", 0.8195, 0.6347, 0.783], ["O", 0.6761, 0.9699, 0.5817], ["O", 0.8356, 0.9802, 0.6667], ["O", 0.4446, 0.752, 0.6675], ["O", 0.7164, 0.2094, 0.5038], ["Hf", 0.826, 0.8568, 0.5594], ["Hf", 0.1445, 0.3525, 0.6128], ["Hf", 0.4743, 0.3366, 0.892], ["O", 0.9276, 0.013, 0.5697], ["O", 0.6375, 0.0621, 0.9713], ["O", 0.4918, 0.2419, 0.9515], ["O", 0.8924, 0.2632, 0.6698], ["O", 0.0671, 0.7565, 0.9354], ["O", 0.8402, 0.426, 0.8325], ["Hf", 0.6604, 0.7153, 0.8031], ["O", 0.3693, 0.8784, 0.4815], ["O", 0.3516, 0.3902, 0.9913], ["O", 0.7981, 0.4819, 0.9464], ["O", 0.814, 0.5215, 0.6556], ["Zr", 0.4252, 0.6671, 0.8963], ["Zr", 0.4622, 0.8594, 0.7283], ["Zr", 0.8969, 0.112, 0.629], ["O", 0.0973, 0.1457, 0.6211], ["O", 0.3627, 0.4724, 0.8055], ["O", 0.4967, 0.7597, 0.5699], ["O", 0.5993, 0.9272, 0.6876]]}, "structure_after_r2scan": {"lattice_angstrom": [[10.88, 0.0, 0.0], [0.0, 10.88, 0.0], [0.0, 0.0, 29.683]], "sites_fractional": [["Si", 0.9692, 0.9753, 0.4522], ["Si", 0.2624, 0.2734, 0.4665], ["Si", 0.97, 0.4802, 0.4571], ["Si", 0.2641, 0.7725, 0.4603], ["Si", 0.4686, 0.9862, 0.464], ["Si", 0.7659, 0.272, 0.4586], ["Si", 0.4745, 0.4772, 0.4616], ["Si", 0.7634, 0.7728, 0.4619], ["Si", 0.1222, 0.3743, 0.4162], ["Si", 0.3635, 0.1269, 0.4176], ["Si", 0.1186, 0.8677, 0.4119], ["Si", 0.3714, 0.6245, 0.4162], ["Si", 0.6183, 0.375, 0.4145], ["Si", 0.865, 0.1254, 0.4114], ["Si", 0.6155, 0.8778, 0.4177], ["Si", 0.8645, 0.6259, 0.4142], ["Si", 0.001, 0.248, 0.3676], ["Si", 0.2466, 0.0001, 0.3679], ["Si", 0.9957, 0.7428, 0.3663], ["Si", 0.2462, 0.4997, 0.3684], ["Si", 0.4962, 0.2451, 0.3686], ["Si", 0.742, 0.9973, 0.3672], ["Si", 0.4988, 0.7479, 0.3687], ["Si", 0.743, 0.4992, 0.3671], ["Si", 0.125, 0.125, 0.3207], ["Si", 0.375, 0.375, 0.3207], ["Si", 0.125, 0.625, 0.3207], ["Si", 0.375, 0.875, 0.3207], ["Si", 0.625, 0.125, 0.3207], ["Si", 0.875, 0.375, 0.3207], ["Si", 0.625, 0.625, 0.3207], ["Si", 0.875, 0.875, 0.3207], ["Si", 0.0, 0.0, 0.2749], ["Si", 0.25, 0.25, 0.2749], ["Si", 0.0, 0.5, 0.2749], ["Si", 0.25, 0.75, 0.2749], ["Si", 0.5, 0.0, 0.2749], ["Si", 0.75, 0.25, 0.2749], ["Si", 0.5, 0.5, 0.2749], ["Si", 0.75, 0.75, 0.2749], ["Si", 0.125, 0.375, 0.2291], ["Si", 0.375, 0.125, 0.2291], ["Si", 0.125, 0.875, 0.2291], ["Si", 0.375, 0.625, 0.2291], ["Si", 0.625, 0.375, 0.2291], ["Si", 0.875, 0.125, 0.2291], ["Si", 0.625, 0.875, 0.2291], ["Si", 0.875, 0.625, 0.2291], ["Si", 0.0, 0.25, 0.1833], ["Si", 0.25, 0.0, 0.1833], ["Si", 0.0, 0.75, 0.1833], ["Si", 0.25, 0.5, 0.1833], ["Si", 0.5, 0.25, 0.1833], ["Si", 0.75, 0.0, 0.1833], ["Si", 0.5, 0.75, 0.1833], ["Si", 0.75, 0.5, 0.1833], ["Si", 0.125, 0.125, 0.1374], ["Si", 0.375, 0.375, 0.1374], ["Si", 0.125, 0.625, 0.1374], ["Si", 0.375, 0.875, 0.1374], ["Si", 0.625, 0.125, 0.1374], ["Si", 0.875, 0.375, 0.1374], ["Si", 0.625, 0.625, 0.1374], ["Si", 0.875, 0.875, 0.1374], ["Si", 0.003, 0.9954, 0.0863], ["Si", 0.2504, 0.2491, 0.0941], ["Si", 0.9957, 0.5015, 0.0909], ["Si", 0.2532, 0.7539, 0.091], ["Si", 0.5039, 0.9988, 0.0901], ["Si", 0.7524, 0.2476, 0.0873], ["Si", 0.5073, 0.4969, 0.0923], ["Si", 0.7601, 0.7452, 0.0893], ["Si", 0.1214, 0.3697, 0.0502], ["Si", 0.3785, 0.1344, 0.0472], ["Si", 0.1426, 0.8743, 0.0375], ["Si", 0.3876, 0.6302, 0.0498], ["Si", 0.6302, 0.382, 0.0408], ["Si", 0.8801, 0.1245, 0.0379], ["Si", 0.6334, 0.8712, 0.0448], ["Si", 0.8938, 0.6295, 0.0372], ["Si", 0.0344, 0.2368, 0.9954], ["Si", 0.2477, 0.0361, 0.9964], ["Si", 0.0712, 0.7111, 0.9886], ["Si", 0.256, 0.498, 0.0135], ["Si", 0.4597, 0.2946, 0.0022], ["Si", 0.7491, 0.9923, 0.9945], ["Si", 0.5265, 0.7286, 0.9996], ["Si", 0.7401, 0.5283, 0.9947], ["O", 0.0464, 0.0403, 0.4911], ["O", 0.0939, 0.6729, 0.7913], ["O", 0.7747, 0.0608, 0.834], ["O", 0.1465, 0.1848, 0.7195], ["O", 0.9998, 0.3135, 0.9504], ["O", 0.3318, 0.2551, 0.7703], ["Hf", 0.4502, 0.3642, 0.6339], ["O", 0.7608, 0.7824, 0.8514], ["O", 0.9097, 0.9282, 0.7538], ["O", 0.4522, 0.3452, 0.7017], ["Hf", 0.9855, 0.2958, 0.7247], ["O", 0.1176, 0.3988, 0.7661], ["Hf", 0.7554, 0.2646, 0.8258], ["O", 0.7581, 0.2174, 0.5979], ["O", 0.9022, 0.2048, 0.7795], ["Hf", 0.4979, 0.0559, 0.928], ["Hf", 0.2022, 0.3223, 0.8242], ["O", 0.513, 0.0421, 0.5117], ["Hf", 0.568, 0.0404, 0.8188], ["Hf", 0.0678, 0.8257, 0.7214], ["Hf", 0.2568, 0.0784, 0.7613], ["O", 0.2061, 0.9885, 0.5721], ["O", 0.1148, 0.9359, 0.6729], ["O", 0.8683, 0.8802, 0.4806], ["O", 0.0599, 0.4028, 0.8521], ["O", 0.5039, 0.2382, 0.5899], ["O", 0.288, 0.243, 0.6417], ["O", 0.5352, 0.5376, 0.5065], ["O", 0.882, 0.7428, 0.6983], ["Hf", 0.0727, 0.7469, 0.8692], ["O", 0.6249, 0.4693, 0.75], ["O", 0.2875, 0.5421, 0.7252], ["O", 0.9621, 0.7456, 0.5787], ["O", 0.1296, 0.9456, 0.7724], ["O", 0.0081, 0.5116, 0.6059], ["O", 0.4328, 0.509, 0.916], ["Zr", 0.9792, 0.0367, 0.8036], ["Hf", 0.2764, 0.6533, 0.6675], ["Hf", 0.7576, 0.5627, 0.7224], ["O", 0.7263, 0.7463, 0.6075], ["O", 0.1364, 0.1304, 0.982], ["O", 0.2585, 0.7044, 0.8581], ["Hf", 0.6197, 0.141, 0.5556], ["O", 0.4503, 0.7259, 0.7772], ["Zr", 0.9074, 0.4038, 0.9015], ["O", 0.4636, 0.7769, 0.9524], ["O", 0.2089, 0.4563, 0.563], ["O", 0.592, 0.9473, 0.882], ["Hf", 0.6168, 0.6019, 0.5607], ["Hf", 0.2435, 0.046, 0.6435], ["O", 0.0899, 0.6796, 0.6724], ["Hf", 0.4999, 0.359, 0.7753], ["O", 0.17, 0.5936, 0.9823], ["Hf", 0.2571, 0.3598, 0.7108], ["O", 0.2423, 0.715, 0.5991], ["O", 0.2064, 0.2218, 0.5141], ["Hf", 0.3238, 0.8407, 0.5605], ["O", 0.5415, 0.5067, 0.6104], ["Hf", 0.0859, 0.1151, 0.5481], ["O", 0.2575, 0.771, 0.728], ["O", 0.3376, 0.0095, 0.7033], ["Hf", 0.5599, 0.8576, 0.6237], ["O", 0.6051, 0.196, 0.7833], ["O", 0.2186, 0.7309, 0.5116], ["Hf", 0.2876, 0.639, 0.7845], ["Zr", 0.7884, 0.9269, 0.8844], ["Zr", 0.1167, 0.6047, 0.5539], ["O", 0.7237, 0.7377, 0.5147], ["Hf", 0.9257, 0.6602, 0.6379], ["O", 0.0231, 0.5525, 0.5007], ["O", 0.4006, 0.9516, 0.6124], ["O", 0.2967, 0.4725, 0.6452], ["O", 0.8994, 0.4518, 0.7418], ["O", 0.3726, 0.3735, 0.4772], ["O", 0.9895, 0.288, 0.5742], ["O", 0.8158, 0.9228, 0.9519], ["O", 0.5463, 0.6657, 0.8539], ["O", 0.639, 0.8993, 0.7772], ["O", 0.3326, 0.0097, 0.9514], ["Hf", 0.7586, 0.8793, 0.7174], ["O", 0.8728, 0.3722, 0.4726], ["O", 0.8067, 0.2542, 0.8888], ["O", 0.7642, 0.4934, 0.5624], ["O", 0.5825, 0.3689, 0.8382], ["O", 0.6543, 0.719, 0.7262], ["O", 0.3012, 0.3013, 0.8779], ["O", 0.4116, 0.9917, 0.787], ["O", 0.1388, 0.1475, 0.8148], ["O", 0.0965, 0.3872, 0.677], ["O", 0.98, 0.9139, 0.8572], ["O", 0.5004, 0.1531, 0.8693], ["O", 0.9663, 0.6083, 0.8673], ["O", 0.6321, 0.6298, 0.9837], ["Hf", 0.9717, 0.523, 0.8028], ["Hf", 0.8462, 0.3865, 0.6039], ["O", 0.8129, 0.6335, 0.7837], ["O", 0.6712, 0.9702, 0.5815], ["O", 0.8273, 0.9786, 0.6656], ["O", 0.4365, 0.7528, 0.6678], ["O", 0.7083, 0.2144, 0.5041], ["Hf", 0.8197, 0.8551, 0.5595], ["Hf", 0.1411, 0.3512, 0.6126], ["Hf", 0.4661, 0.3441, 0.891], ["O", 0.9211, 0.0128, 0.5692], ["O", 0.6328, 0.0633, 0.9707], ["O", 0.4901, 0.2458, 0.9497], ["O", 0.8887, 0.2642, 0.6685], ["O", 0.0616, 0.7571, 0.9359], ["O", 0.8329, 0.4256, 0.8324], ["Hf", 0.6516, 0.7181, 0.8034], ["O", 0.3641, 0.8785, 0.4826], ["O", 0.3487, 0.3935, 0.9907], ["O", 0.7941, 0.4828, 0.9465], ["O", 0.8095, 0.5207, 0.6562], ["Zr", 0.4186, 0.6748, 0.8971], ["Zr", 0.4514, 0.8578, 0.7281], ["Zr", 0.8918, 0.1094, 0.6289], ["O", 0.0889, 0.1429, 0.6214], ["O", 0.353, 0.4699, 0.8063], ["O", 0.4916, 0.7578, 0.5695], ["O", 0.5924, 0.9285, 0.6865]]}, "definitions": "The barrier for holes is the channel's valence edge less the insulator's, and that for electrons is the insulator's conduction edge less the channel's. By our own rule, the glass's valence edge passes over one filled level for every 20 anions, which in oxides usually puts it 0.2 to 0.7 eV under the highest, and with nitrogen can put it further. Its conduction edge passes over up to as many empty levels that are spread over fewer than ten atoms.", "run_times": ["r²SCAN and HSE06 on the channel's crystal in our DFT code (8 atoms): 26 s on 16 vCPUs (Intel Xeon).", "melt, quench and vibrations of the glass with PET-MAD, 6 runs (105 atoms): 1,433 to 2,146 s each on 4 vCPUs (AMD EPYC).", "r²SCAN relaxation of the glass in our DFT code, 6 runs (105 atoms): 159 to 619 s each on 16 vCPUs (AMD EPYC, Intel Xeon).", "levels of the glass in our DFT code, once with HSE06 and twice with dielectric-dependent PBE0, 6 runs (105 atoms): 418 to 557 s each on 16 vCPUs (AMD EPYC).", "melt and quench of the insulator on the channel with PET-MAD, 4 runs (209 atoms): 615 to 1,615 s each on 16 vCPUs (AMD EPYC, Intel Xeon).", "r²SCAN dynamics of the stack in our DFT code, 156 runs (209 atoms): 478 to 2,269 s each on 16 vCPUs (AMD EPYC, Intel Xeon).", "r²SCAN relaxation of the stack in our DFT code, 8 runs (209 atoms): 127 to 247 s each on 16 vCPUs (AMD EPYC, Intel Xeon)."]}